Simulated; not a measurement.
{"formula": "LiGaBr3", "space_group": "P2_1/m", "property": "lattice thermal conductivity", "of": {"temperature_K": 600}, "method": {"name": "the phonons' Boltzmann equation with three-phonon, four-phonon and isotope scattering, and wave-like tunnelling between branches, on forces from r²SCAN+rVV10", "program": "The DFT code, phono3py 4.13 and FourPhonon 1.3, with our own scripts for the force constants", "known_error": "In our tests near 300 K, some in PBEsol, crystals that were too anharmonic for this method or had imaginary modes came out at 0.3 to 4 times the measured value."}, "notes": ["The crystal is taken as perfectly ordered, and any mixing of its elements on one kind of site, as in a solid solution, would usually lower the conductivity, and greatly if their masses differ widely.", "An element's sites are numbered in the order in which the structure lists them.", "Wavevectors q are in the reciprocal axes of the conventional cell.", "The remaining notes are on the crystal's structure and ground state.", "The gap of a halide in r²SCAN+rVV10 is typically 25 to 35% too narrow, by our tests."], "caution": "Some of these results are doubtful; see the notes after them.", "values": {"conductivity_W_per_m_K": null}, "structure": {"cell": {"a": 6.504, "b": 10.339, "c": 7.876, "beta": 92.88}, "sites": [["Li", "2a", 0, 0, 0], ["Li", "2d", 0.5, 0, 0.5], ["Ga", "2e", 0.0242, 0.25, 0.539], ["Ga", "2e", 0.1361, 0.25, 0.254], ["Br", "2e", 0.6597, 0.25, 0.5697], ["Br", "2e", 0.8625, 0.25, 0.0388], ["Br", "4f", 0.1695, 0.0669, 0.6917], ["Br", "4f", 0.3425, 0.069, 0.1802]], "relaxed_in": "r²SCAN+rVV10", "starting_structure": "a calculated one from the Materials Project"}, "ground_state": {"method": "r²SCAN+rVV10", "program": "dft", "energy_above_hull_meV_per_atom": 0, "magnetic_order": "none"}, "notes_on_the_results": {"notes": ["The conductivity isn't settled, since in displacements as large as thermal motion's at 600 K the cubic forces are 32.0% of the harmonic ones, and we trust force constants of the lattice at rest only up to 30%. The fitted force constants give no imaginary phonon.", "Its phonons' widths are on average 34.1% of their frequencies, counting none as over 100%, where we trust this perturbation theory only up to 8%. Without four-phonon scattering, whose calculated rates are unsure once they are so high, the mean width would be 20.6%. The solution itself came to 0.37 W/(m K), as a mean over directions. That and the figures below may be far off, and count as no values. In our tests, crystals that were too anharmonic mostly came out at 0.4 to 0.9 times their measured conductivities, but CuI at 4 times. The force constants were fitted to the forces in 70 randomly displaced supercells, with Born charges found by perturbation theory with r²SCAN.", "By direction, the solution came to 0.35 W/(m K) along a, 0.40 along b and 0.35 along c, and its principal values are 0.33, 0.37 and 0.40. The lowest lies 43° from a.", "The heat capacity is 1.55 MJ/(m³ K). In displacements as large as classical thermal motion's, the cubic forces are 32% of the harmonic ones. The strongest bonds set that figure, which says little of a loosely held atom. Over all the modes, most of which carry little heat, the phonons' widths are on average 34.1% of their frequencies, and would be 20.6% without four-phonon scattering. Four-phonon collisions make 22% of the scattering of those that carry the heat.", "Half of the heat is carried by phonons below 25 cm⁻¹, and nine tenths below 63, in a spectrum that reaches 316. Half is carried by free paths of over 4.2 nm, in modes that hold 0.65% of the heat capacity. Half is carried by phonons that are faster than 1.5 km/s, and half by those that live longer than 2.3 ps. These medians follow whichever modes still carry the heat, so more scattering can raise them.", "By frequency, 35% of the heat is carried below 20 cm⁻¹, and from there, in steps of 10 cm⁻¹, the shares are 28, 17, 6, 3, 2, 2, 2 and 1%, with 5% above 100. By branch, counted from the lowest at each wavevector, the first 6 carry 24, 29, 25, 4, 3 and 1%, and the other 54 together 15%.", "These are the 8 modes with the largest shares of the heat on this mesh of 315 wavevectors, each with its number of equivalent wavevectors, its frequency, speed and lifetime, and their joint share: branch 3 at q = (1/9, 0, 0), ×2, 17 cm⁻¹, 2.8 km/s, 8.8 ps, 4.4%; branch 3 at q = (0, 0, 1/7), ×2, 17 cm⁻¹, 2.8 km/s, 5.5 ps, 2.8%; branch 2 at q = (0, 0, 1/7), ×2, 11 cm⁻¹, 1.8 km/s, 11 ps, 2.4%; branch 1 at q = (1/9, 1/5, 0), ×4, 14 cm⁻¹, 1.7 km/s, 7.0 ps, 2.3%; branch 2 at q = (0, 1/5, 0), ×2, 12 cm⁻¹, 1.9 km/s, 8.0 ps, 2.0%; branch 3 at q = (0, 1/5, 1/7), ×4, 26 cm⁻¹, 2.6 km/s, 2.5 ps, 2.0%; branch 2 at q = (1/9, 1/5, 0), ×4, 14 cm⁻¹, 1.6 km/s, 6.2 ps, 1.9%; branch 3 at q = (1/9, 1/5, 0), ×4, 25 cm⁻¹, 2.7 km/s, 2.1 ps, 1.8%. The modes nearest Γ also stand for the longer waves that the mesh misses, so their shares, and those of the lowest frequencies, depend on the mesh. The four-phonon rates are sampled at random, so the lifetime and share of a mode that is scattered mostly that way can be far off.", "It would be 12% higher without four-phonon scattering, the same with one isotope of each element, and the same by relaxation times. Tunnelling between modes gives 63% of it, or 0.23 W/(m K), which is left out of the shares of the heat above. Our own correction for the longest sound waves, which phono3py's mesh samples poorly, gives 6% of the conductivity. In grains of 100 nm, whose walls scatter every phonon, it is 0.36 W/(m K), or 97% as much. That includes 0.23 W/(m K) of tunnelling, which was calculated again with the walls' scattering added to the modes' widths. Of the heat in those grains, tunnelling aside, half is carried below 25 cm⁻¹ and nine tenths below 66, and the lowest three branches carry 76%. With tunnelling, the conductivity within such a grain is 0.34 W/(m K) along a, 0.39 along b and 0.34 along c. Tunnelling isn't calculated again for the mean values without four-phonon scattering and with one isotope of each element, but is held at 0.23 W/(m K).", "By the fitted force constants, the lowest optical mode at Γ is 40 cm⁻¹, with 94% of its kinetic energy on Br (80% on Br3 and 12% on Br4); and the lowest mode of the waves that double the cell, at q = (0, 0, 1/2), is 25 cm⁻¹, moving the atoms mostly along a, with 69% of its kinetic energy on Br (26% on Br3 and 20% on Br4) and 30% on Ga (17% on Ga1 and 13% on Ga2). Under 40 cm⁻¹ the fit can be off by tens of cm⁻¹, and can hide a weak instability. A mode can be low because its atoms are heavy, so these shares needn't show which atom is held most loosely.", "At 600 K its phonons are strongly damped. Heat then also shifts their frequencies, which is left out, and can change the value by a third or more.", "A separate calculation of its harmonic spectrum, by frozen waves, found no imaginary mode at its own wavevectors."]}, "run_times": {"this_property": ["Drawing of randomly displaced supercells: 2 s on 4 vCPUs (AMD EPYC).", "r²SCAN+rVV10 single point, 74 runs: from 5 s (60 atoms, 2 k-points) to 23 s (100 atoms, 6 k-points) on 16 vCPUs, summing to 14 min.", "r²SCAN DFPT permittivity and Born charges with their ground state (20 atoms, 24 k-points, further k-points of its own for the field's response): 26 s on 16 vCPUs (AMD EPYC).", "phono3py and FourPhonon, phonon Boltzmann transport with three-phonon scattering and randomly sampled four-phonon processes, after a fit of force constants to given forces (20 atoms, 315 three-phonon q-points): 6.1 min on 16 vCPUs (AMD EPYC).", "Together these used 5.5 vCPU-hours."]}}